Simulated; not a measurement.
{"formula": "VOF2", "space_group": "P1", "property": "band gap", "method": {"name": "HSE06, without phonons or spin–orbit coupling", "program": "dft", "known_error": "In our tests on seven magnetic oxides of Ti or V, HSE06's gap was 0.9 to 2.2 eV wider than the measured one."}, "notes": ["HSE06 can hold up moments and open a false gap in a compound that is really a metal, as many with one d electron or a mixed valence are.", "Coordinates of k are in the reciprocal axes of the conventional cell.", "The remaining notes are on the crystal's structure and ground state.", "r²SCAN+U can choose the wrong magnetic order, or give one to a crystal that really has none."], "caution": "The crystal's structure or ground state is in some doubt; see the notes after the results.", "values": {"band_gap_eV": 2.37, "gap_type": "direct", "valence_top_at": "zone-boundary point k = (0.5, 0.5, 0.5)", "conduction_bottom_at": "zone-boundary point k = (0.5, 0.5, 0.5)", "least_direct_gap_eV": 2.37, "sizes_of_the_largest_moments_within_atomic_spheres_μB": {"V": 1.44, "O": 0.16}}, "structure": {"cell": {"a": 5.116, "b": 5.136, "c": 13.096, "alpha": 90.02, "beta": 89.56, "gamma": 60.37}, "sites": [["V", "1a", 0, 0, 0], ["V", "1a", 0.0131, 0.9737, 0.5094], ["V", "1a", 0.3789, 0.2572, 0.3376], ["V", "1a", 0.4001, 0.3193, 0.8338], ["V", "1a", 0.6898, 0.6254, 0.1654], ["V", "1a", 0.7045, 0.6499, 0.6717], ["O", "1a", 0.283, 0.0785, 0.4193], ["O", "1a", 0.592, 0.9988, 0.2552], ["O", "1a", 0.602, 0.3979, 0.7552], ["O", "1a", 0.7159, 0.0682, 0.9249], ["O", "1a", 0.782, 0.3332, 0.0911], ["O", "1a", 0.8016, 0.9065, 0.5878], ["F", "1a", 0.0181, 0.411, 0.2618], ["F", "1a", 0.0208, 0.5832, 0.7629], ["F", "1a", 0.1122, 0.6591, 0.4164], ["F", "1a", 0.1281, 0.2372, 0.9233], ["F", "1a", 0.3033, 0.6461, 0.9278], ["F", "1a", 0.3565, 0.9147, 0.0889], ["F", "1a", 0.3838, 0.7185, 0.582], ["F", "1a", 0.4299, 0.5763, 0.2574], ["F", "1a", 0.43, 0.9828, 0.7556], ["F", "1a", 0.6921, 0.2496, 0.4184], ["F", "1a", 0.9575, 0.7372, 0.0941], ["F", "1a", 0.9737, 0.3196, 0.5882]], "relaxed_in": "r²SCAN+U (U = 1 eV on V)", "starting_structure": "a calculated one from the Materials Project"}, "ground_state": {"method": "r²SCAN+U", "program": "dft", "energy_above_hull_meV_per_atom": 26, "band_gap_eV": 1.31, "magnetic_order": "ferromagnetic", "kind_of_order_is_decided_in_this_method": false}, "notes_on_the_results": {"notes": ["Both edges belong to the majority spin.", "The valence bands are as high at the zone-boundary point k = (0.5, 0.5, 0), to within 0.01 eV.", "The conduction bands are as low at a point near k = (0.39, 0.33, 0.36), to within 0.01 eV.", "The remaining notes are on the crystal's structure and ground state.", "The crystal lies 26 meV per atom above another structure of this formula, one from our own calculations in space group Cc.", "The magnetic order is undecided, since the lowest states are too close to rank with confidence."]}, "run_times": {"this_property": ["HSE06 single point with band energies (24 atoms, 24 k-points, bands at 6 k-points, spin-polarised): 2.1 min on 16 vCPUs (AMD EPYC)."]}}